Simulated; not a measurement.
{"formula": "VFe", "space_group": "Pm-3m", "property": "surface energy and work function", "of": {"face": "(1 0 0)", "terminations": ["V, with Fe at 1.47 Å beneath it as cut", "Fe, with V at 1.47 Å beneath it as cut"]}, "method": {"name": "r²SCAN on a slab", "program": "dft", "known_error": "In our r²SCAN tests on four faces of Fe and Ni, work functions were 0.25 to 1.0 eV too low, and Fe's mean surface energy matched measurement; other magnets' are untested."}, "notes": ["The slab was started in the crystal's magnetic order, and no other was tried at the face.", "The surface stress is rough: in our test on one face of a metal, it went from 0.8 to 1.9 N/m with the mesh and the thickness.", "The moments are sizes, for each element's outermost atoms, however deep those lie. Each is within a sphere whose radius is about 0.4 of its atom's shortest bond, so a change in that bond at the face changes the value by that alone.", "The cut breaks 46.4 V–Fe (2.54 Å), 11.6 Fe–Fe (2.94 Å) and 11.6 V–V (2.94 Å) bonds per nm², for the two new faces together.", "The slab's two sides differ, so its energy and stress are their means, and any pair of numbers is in the order of the terminations.", "The slab is bare and stoichiometric. A learned potential (PET-OMat) chose its cut and starting positions, from which r²SCAN relaxed it, with its middle held. A reconstruction may have been missed, and no other thickness was tried.", "The remaining notes are on the crystal's structure and ground state.", "r²SCAN puts the magnetic metals Cr, Fe and Co too low in energy beside many of their compounds, so one that has been made can seem unstable, most of all where that element is among its competing phases.", "r²SCAN can give a metal moments that are too large, or that the real one lacks, and can choose the wrong order."], "caution": "The crystal's structure or ground state is in some doubt; see the notes after the results.", "structure": {"cell": {"a": 2.935}, "sites": [["V", "1a", 0, 0, 0], ["Fe", "1b", 0.5, 0.5, 0.5]], "relaxed_in": "r²SCAN", "starting_structure": "a measured one from the Crystallography Open Database", "slab": {"atoms": 10, "thickness_A": 14.7, "surface_cell": {"a": 2.94, "b": 2.94, "gamma": 90.0}}}, "values": {"mean_surface_energy_J_per_m2": 2.69, "work_function_eV": [3.66, 3.96], "mean_tensile_surface_stress_averaged_over_directions_N_per_m": 1.1, "outer_atoms_move_out_from_slab_middle_A": [{"V": -0.07}, {"Fe": -0.12}], "moment_within_spheres_of_topmost_atoms_μB": [{"V": 2.11, "Fe": 2.43}, {"V": 1.46, "Fe": 2.8}], "their_moment_within_spheres_in_the_crystal_μB": [{"V": 1.3, "Fe": 2.46}, {"V": 1.3, "Fe": 2.46}]}, "ground_state": {"method": "r²SCAN", "program": "dft", "energy_above_hull_meV_per_atom": 55, "magnetic_order": "ferrimagnetic"}, "notes_on_the_results": {"notes": ["The remaining notes are on the crystal's structure and ground state.", "Learned potentials relaxed some other structures of this formula and put them higher, and DFT didn't calculate them, so one may still be lower."]}, "run_times": {"this_property": ["The learned potential PET-OMat, first guess at the structure, which DFT may not use (2 atoms): 8 s on 4 vCPUs (AMD EPYC).", "The learned potential PET-OMat, screening and relaxations of candidate slabs, 3 runs (at most 96 atoms): from 20 s (1 face) to 39 s (7 faces) on 16 vCPUs, summing to 86 s.", "r²SCAN relaxation in a fixed cell (14 atoms, 117 k-points, spin-polarised, cell with vacuum, 6 steps): 87 s on 4 vCPUs (AMD EPYC 9R45).", "r²SCAN relaxation in a fixed cell, 3 runs (spin-polarised, cell with vacuum): from 22 s (10 atoms, 169 k-points, 5 steps) to 2.2 min (28 atoms, 54 k-points, 6 steps) on 16 vCPUs (AMD EPYC), summing to 3.1 min.", "r²SCAN single point, 5 runs (spin-polarised): from 20 s (2 atoms, 8,303 k-points) to 2.7 min (14 atoms, 266 k-points, cell with vacuum) on 4 vCPUs, summing to 6.0 min.", "r²SCAN single point, 3 runs (spin-polarised, cell with vacuum): from 25 s (10 atoms, 361 k-points) to 1.7 min (28 atoms, 112 k-points) on 16 vCPUs (AMD EPYC), summing to 2.7 min.", "Together these used 2.4 vCPU-hours.", "These runs were for 4 cuts of its faces together."]}}